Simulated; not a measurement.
{"formula": "YCuZnGe2", "space_group": "I-4m2", "property": "relaxed structure and formation energy", "method": {"name": "r²SCAN", "program": "dft", "known_error": "On alloys and other crystals with few anions or none in our tests, it missed measured formation enthalpies by 0.05 eV per atom and volumes by 1.5% on average. Its competing phases and elements may have used any of our builds. Put on one zero, their energies agreed within 0.13 meV per atom in nine of ten, but about one magnetic run in fifty ended in another state."}, "notes": ["A learned potential took the relaxation's first steps, and DFT finished it. No distortion of lower symmetry was looked for, except any that an order of spins or orbitals brings, so the crystal may be unstable against one.", "The hull is built from a list of measured and predicted phases of these elements, in the same method. Most of those were relaxed by a learned potential and then loosely by DFT, which in a few left the potential's cell as it was.", "In our tests the cohesive energies of 22 transition metals missed by 0.4 eV per atom on average, and a compound carries its elements' errors in proportion.", "The states at the Fermi level are averaged over about 0.1 eV.", "The formation energy is relative to hcp Y (ferromagnetic in r²SCAN, unlike the real metal; the moments lower that metal by about 40 meV per Y atom), fcc Cu, hcp Zn and diamond Ge.", "Our list of phases has no other structure of this formula, so none was compared."], "values": {"formation_energy_eV_per_atom": -0.453, "energy_above_hull_meV_per_atom": 68, "cohesive_energy_eV_per_atom": 3.9, "band_gap_eV": 0.0, "states_at_fermi_level_per_eV_per_atom": 0.48, "unenhanced_sommerfeld_coefficient_mJ_per_K2_per_mol_of_atoms": 1.14, "density_g_per_cm3": 6.89, "volume_Å3_per_atom": 17.5, "magnetic_order": "none", "dimensions_of_bonding": 3, "is_polar": false, "nearest_neighbours_Å": {"Ge–Ge": 2.47, "Cu–Ge": 2.48, "Zn–Ge": 2.48, "Y–Ge": 3.12}, "neighbours": {"Y": "8 Ge at 3.12 Å, 4 Cu at 3.34 Å and 4 Zn at 3.34 Å", "Cu": "4 Ge at 2.48 Å, 4 Zn at 2.87 Å and 4 Y at 3.34 Å", "Zn": "4 Ge at 2.48 Å, 4 Cu at 2.87 Å and 4 Y at 3.34 Å", "Ge": "1 Ge at 2.47 Å, 2 Cu at 2.48 Å, 2 Zn at 2.48 Å and 4 Y at 3.12 Å"}, "lowest_mixture_of_other_formulas": [{"formula": "Y4Zn5Ge6", "space_group": "Cmc2_1", "share_of_atoms": 0.438, "formation_energy_eV_per_atom": -0.639, "structure_is_from": "the Materials Project"}, {"formula": "YCu2Ge2", "space_group": "I4/mmm", "share_of_atoms": 0.416, "formation_energy_eV_per_atom": -0.552, "structure_is_from": "the Materials Project"}, {"formula": "Cu5Zn8", "space_group": "I-43m", "share_of_atoms": 0.088, "formation_energy_eV_per_atom": -0.126, "structure_is_from": "the Materials Project"}, {"formula": "Ge", "share_of_atoms": 0.058}], "energy_above_that_mixture_meV_per_atom": 68}, "structure": {"cell": {"a": 4.059, "c": 10.62}, "sites": [["Y", "2a", 0, 0, 0], ["Cu", "2c", 0, 0.5, 0.25], ["Zn", "2d", 0, 0.5, 0.75], ["Ge", "4e", 0, 0, 0.3839]], "relaxed_in": "r²SCAN", "before_relaxation": {"source": "a calculated one from the Alexandria database", "space_group": "I-4m2", "cell": {"a": 4.069, "c": 10.899}, "sites": [["Y", "2a", 0, 0, 0], ["Cu", "2c", 0, 0.5, 0.25], ["Zn", "2d", 0, 0.5, 0.75], ["Ge", "4e", 0, 0, 0.3851]]}}, "notes_on_the_results": {"notes": ["No lower state came from starting with parallel or opposed spins."]}, "run_times": {"relaxation_and_ground_state": ["The learned potential PET-MAD, first guess at the structure, which DFT may not use (5 atoms): 12 s on 4 vCPUs (AMD EPYC).", "r²SCAN single point, 10 runs: from 3 s (5 atoms, 400 k-points, light settings) to 14 s (10 atoms, 200 k-points, spin-polarised, light settings) on 4 vCPUs (AMD EPYC), summing to 72 s.", "r²SCAN single point (10 atoms, 288 k-points, spin-polarised, light settings): 15 s on 16 vCPUs (AMD EPYC).", "r²SCAN relaxation, 2 runs (5 atoms): 12 s (972 k-points, 5 steps) and 19 s (512 k-points, 6 steps) on 4 vCPUs.", "r²SCAN single point with band energies (5 atoms, 512 k-points, bands at 210 k-points): 10 s on 4 vCPUs (AMD EPYC).", "Together these used 12 vCPU-minutes."]}}